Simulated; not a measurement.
{"formula": "AgCr2Te4", "space_group": "Fd-3m", "property": "magnetic moments under pressure", "method": {"name": "r²SCAN+rVV10, from cells of slightly less and more volume with the shape and atoms relaxed, at 0 K", "program": "dft", "known_error": "In our tests of r²SCAN on three strongly magnetic metals, the net moment's fall with pressure was within 12% of the measured one in two of them, but three times too small in YFe₂, and in 29 crystals whose d ln m/d ln V was 1 or more, another meta-GGA found no magnetic order in half, and typically differed by a factor of two in the rest."}, "notes": ["The values leave out spin–orbit coupling.", "The remaining notes are on the crystal's structure and ground state.", "r²SCAN+rVV10 can give a metal moments that are too large, or that the real one lacks, and can choose the wrong order."], "structure": {"origin_choice": 2, "cell": {"a": 11.422}, "sites": [["Ag", "8a", 0.125, 0.125, 0.125], ["Cr", "16d", 0.5, 0.5, 0.5], ["Te", "32e", 0.2618, 0.2618, 0.2618]], "relaxed_in": "r²SCAN+rVV10", "starting_structure": "a measured one from the Crystallography Open Database"}, "values": {"log_moment_slope_with_log_volume": 0.67, "hydrostatic_bulk_modulus_GPa": 59.3}, "ground_state": {"method": "r²SCAN+rVV10", "program": "dft", "energy_above_hull_meV_per_atom": 0, "magnetic_order": "ferromagnetic"}, "notes_on_the_results": {"notes": ["With 2% less and more volume (steps of 0.02 in ln V), and the shape and atoms relaxed, in the same magnetic order, the pressure changes by +1.24 and −1.13 GPa, which is a bulk modulus of 59.3 GPa.", "The integral of the spin density's size, which is 1.14 μB per atom, changes by −1.32% when squeezed and by +1.37% when stretched, so d ln m/d ln V is 0.67. The net moment changes by +0.005 and −0.007 μB per formula unit.", "The remaining notes are on the crystal's structure and ground state.", "Spin–orbit coupling takes the ground state's density of states at the Fermi level from 0.37 to 0.29 per eV per atom."]}, "run_times": {"this_property": ["r²SCAN+rVV10 relaxation in a fixed cell, 3 runs (14 atoms, 6×6×6 k-mesh, spin-polarised): from 20 s (2 steps) to 27 s (3 steps) on 16 vCPUs (AMD EPYC), summing to 71 s."]}}